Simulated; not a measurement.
{"film": "amorphous In–Zn oxide (In:Zn = 1:1)", "defect": "an oxygen vacancy", "method": "Plane-wave PAW DFT in VASP 6.6.1, with the potentials In_d, Ga_d_GW, Zn, O and H, at 450 eV, in a periodic amorphous cell of about 72 metal atoms, made self-consistent at the one k-point (¼, ¼, ¼). Each run begins with a rough one in PBEsol, which in a charged cell gives a BRMIX warning, as it starts from neutral atoms. Every run is a single point at a structure that r²SCAN relaxed in our DFT code, in a cell that a learned potential had quenched. A defect's structure is a minimum from a search about one site. It needn't be the lowest there, nor its charge the stable one. The cell has one defect for about 100 O, and a uniform background cancels any charge. Its O are matched to the perfect film's by the least movement, which also names any vacant site, and a distance from the defect is from the nearest of that site and its H. The O K edge is the absorption of X-rays by one O's 1s electron, in the dipole approximation, as the mean of three polarisations. The cell is made self-consistent, without spin, with a whole 1s electron or half of one taken from that O and from the cell, in the meta-GGA r²SCAN or LAK. With that density held, the empty levels are found at four special k-points. A line's energy is its level, plus the cost in total energy of the whole hole in the same functional, plus one constant for each method, which puts crystalline ZnO's highest peak at 537.6 eV, the median of seven published spectra, which span 1.1 eV. Lines are Gaussians, 1 eV wide at half height, and there are no vibrations or excitations of a second electron. Everything is for 528 to 548 eV. The edge is where the cross-section first reaches 0.25 Mb, the mean energy is weighted by it, and a peak is a maximum that stands out by 3% of the highest. An initial-state shift is the depth of r²SCAN's 1s level with no hole, less the mean in the perfect cell. For that, the levels of the half of the atoms that lie furthest from the defect are aligned with the perfect cell's. The O is the hydroxyl's, or at a vacancy the one within 4 Å whose level the vacancy changes most, up or down. It's compared with the O at the same site of the perfect film. A film's spectrum would be the mean over all its O. In, Ga and Zn count as bonded to O within 2.65, 2.35 and 2.5 Å, and to H within 2.45, 2.2 and 2.25, and H to O within 1.3.", "film's_making": "The film is modelled by 7 cubic, periodic and stoichiometric cells of 162 atoms, with no surface and no hydrogen of their own. A learned potential cooled each from a melt, at 10 K/ps from 1,900 to 700 K, at no pressure. 5 more of this film's cells were dropped for beginning to crystallise. r²SCAN relaxed the cells to zero pressure, though a cube keeps a shear stress of about 1 GPa, and aged them: it put a vacancy (neutral, and +2) or a proton at each O, or a hydride beside each metal atom, relaxed, undid that and relaxed again, and kept any form that was over 0.04 eV lower with no O–O or metal–metal bond. A wider search can still find lower ones. A sputtered or ALD film isn't made so, and its structure may differ.", "known_errors": "At three sites in r²SCAN with a whole hole, a 3×3×3 mesh in place of the four k-points changed the cross-section by 1% on average, and moved the edge and peaks by at most 0.1 eV, though a faint peak can come or go. No larger cell was tried, and no second code has repeated a spectrum.", "lab_check": "Six measured peaks of crystalline β-Ga₂O₃, In₂O₃ and Mg(OH)₂ were compared with our nearest ones. On the scale that we had fixed beforehand, from the highest peaks of ZnO and MgO, r²SCAN's with a whole hole were 1.0 eV off on average, or 30% of the peaks' spacing, which misses our bar of 15%. That matched different peaks of MgO, so after seeing the spectra we set the scale here on ZnO alone. On it the miss is 0.5 eV (15%) with a whole hole in either functional, which is no fresh test. Half a hole does as well on the oxides, but gives no separate first peak in the hydroxide. The heights weren't checked, and we found no measured spectrum of a film like these or of a defect.", "series": "O K edges: oxygen vacancies in amorphous In–Zn oxide (In:Zn = 1:1)", "cell": {"name": "cell 1, site 87", "atoms_with_no_defect": "In36 Zn36 O90", "side_Å": 12.82, "film's_density_g/cm³": 6.32}, "charge": "0", "metals_about_the_vacant_site_in_the_perfect_film": "In2Zn", "atoms_within_4_Å_of_the_defect_or_described_below,_by_their_numbers_in_this_cell,_xyz_in_Å": "the vacant site: 0.00 0.00 0.00; In 25: 1.05 -1.09 0.75; Zn 69: -0.39 1.70 0.11; In 8: -1.44 -0.69 -0.82; O 80: -0.04 -1.23 -2.38; O 149: -1.71 1.67 -1.35; O 108: 1.30 2.66 0.06; O 93: -1.16 2.05 1.83; O 144: 0.69 -0.41 2.87; O 127: -1.76 -2.46 0.59; O 125: 2.85 -0.09 1.26; O 104: -3.32 0.09 0.22; O 102: 2.37 -2.32 -0.61; Zn 67: 2.94 1.70 0.51; Zn 63: 0.94 0.12 -3.41; O 84: 2.44 0.89 -2.45; Zn 46: -3.02 1.25 1.71; O 79: 1.21 -3.06 1.73; O 141: -2.59 -2.08 -1.96; In 3: -0.71 0.97 3.72; Zn 51: 2.02 -2.27 -2.46", "about_this_form": ["In r²SCAN this form's highest filled level lies 0.3 to 0.7 eV under the conduction edge. "], "O": "atom 80", "is": "the most changed O within 4 Å", "neighbours_(and_how_many_O_each_metal_has)": "Zn at 1.96 Å (4 O), In at 2.08 Å (6 O), In at 2.17 Å (5 O), Zn at 2.31 Å (5 O)", "from_the_defect_Å": 2.68, "in_the_perfect_film": "Zn at 1.93 Å (4 O), In at 2.04 Å (5 O), In at 2.13 Å (6 O)", "moved_from_there_Å": 0.29, "initial-state_shift_in_r²SCAN_eV": -0.17, "of_which_the_change_from_the_perfect_film_eV": 0.23, "absorption_in_the_perfect_film": {"cross-section_in_Mb_at_every_0.5_eV_from_528_eV": {"r²SCAN, whole hole": "0.00 0.00 0.00 0.01 0.03 0.08 0.18 0.31 0.51 0.77 0.92 0.82 0.65 0.67 0.71 0.61 0.57 0.64 0.70 0.67 0.65 0.69 0.70 0.65 0.60 0.53 0.44 0.41 0.37 0.33 0.34 0.35 0.34 0.32 0.32 0.32 0.33 0.34 0.39 0.46 0.45", "r²SCAN, half a hole": "0.00 0.00 0.01 0.03 0.07 0.14 0.21 0.32 0.52 0.82 0.97 0.82 0.73 0.84 0.77 0.66 0.70 0.78 0.77 0.76 0.80 0.83 0.81 0.81 0.78 0.69 0.59 0.50 0.44 0.44 0.44 0.42 0.39 0.37 0.36 0.36 0.36 0.39 0.47 0.49 0.45", "LAK, whole hole": "0.00 0.00 0.00 0.01 0.04 0.09 0.19 0.33 0.54 0.81 0.93 0.78 0.62 0.66 0.67 0.57 0.55 0.62 0.67 0.65 0.62 0.66 0.67 0.62 0.58 0.50 0.43 0.41 0.37 0.32 0.33 0.33 0.32 0.31 0.31 0.32 0.33 0.34 0.39 0.46 0.44"}, "peaks_in_eV_(and_Mb)": {"r²SCAN, whole hole": "533.0 (0.92), 534.9 (0.72), 537.0 (0.70), 538.8 (0.71)", "r²SCAN, half a hole": "533.0 (0.97), 534.6 (0.84), 538.5 (0.83), 547.3 (0.50)", "LAK, whole hole": "532.9 (0.93), 534.8 (0.69), 537.1 (0.67), 538.8 (0.68)"}, "edge_eV": {"r²SCAN, whole hole": 531.28, "r²SCAN, half a hole": 531.22, "LAK, whole hole": 531.23}, "mean_energy_eV": {"r²SCAN, whole hole": 538.39, "r²SCAN, half a hole": 538.47, "LAK, whole hole": 538.35}}, "absorption_with_the_defect": {"cross-section_in_Mb_at_every_0.5_eV_from_528_eV": {"r²SCAN, whole hole": "0.00 0.00 0.00 0.01 0.06 0.14 0.25 0.37 0.53 0.73 0.82 0.72 0.61 0.64 0.72 0.64 0.60 0.70 0.76 0.75 0.73 0.69 0.63 0.57 0.54 0.50 0.43 0.39 0.38 0.41 0.44 0.42 0.38 0.37 0.35 0.31 0.30 0.31 0.34 0.37 0.36", "r²SCAN, half a hole": "0.00 0.00 0.02 0.06 0.13 0.20 0.28 0.40 0.57 0.82 0.92 0.78 0.72 0.81 0.75 0.65 0.70 0.79 0.86 0.89 0.90 0.86 0.77 0.74 0.71 0.62 0.53 0.47 0.48 0.53 0.52 0.48 0.46 0.43 0.38 0.35 0.35 0.37 0.41 0.40 0.40", "LAK, whole hole": "0.00 0.00 0.00 0.02 0.07 0.16 0.26 0.38 0.55 0.76 0.82 0.69 0.59 0.62 0.68 0.60 0.59 0.68 0.72 0.71 0.68 0.65 0.60 0.54 0.52 0.48 0.42 0.38 0.37 0.41 0.44 0.41 0.38 0.36 0.34 0.30 0.30 0.31 0.34 0.36 0.35"}, "peaks_in_eV_(and_Mb)": {"r²SCAN, whole hole": "532.9 (0.82), 535.0 (0.72), 537.1 (0.76), 543.0 (0.44)", "r²SCAN, half a hole": "532.9 (0.93), 534.6 (0.81), 537.9 (0.90), 542.6 (0.53)", "LAK, whole hole": "532.9 (0.83), 534.9 (0.68), 537.0 (0.72), 542.9 (0.44)"}, "edge_eV": {"r²SCAN, whole hole": 531.0, "r²SCAN, half a hole": 530.8, "LAK, whole hole": 530.96}, "mean_energy_eV": {"r²SCAN, whole hole": 538.31, "r²SCAN, half a hole": 538.34, "LAK, whole hole": 538.27}}, "change_from_the_perfect_film_eV": {"edge": {"r²SCAN, whole hole": -0.28, "r²SCAN, half a hole": -0.42, "LAK, whole hole": -0.26}, "mean energy": {"r²SCAN, whole hole": -0.08, "r²SCAN, half a hole": -0.14, "LAK, whole hole": -0.08}}, "run_times": ["r²SCAN ground state, with core levels and field gradients, in VASP, 2 runs (161 to 162 atoms): 546 to 938 s each on 16 vCPUs (AMD EPYC, Intel Xeon).", "r²SCAN single point with a core hole, and its absorption at that density, in VASP, 2 runs (161 to 162 atoms): 1,658 to 2,432 s each on 16 vCPUs (Intel Xeon).", "r²SCAN single point with half a core hole, and its absorption at that density, in VASP, 2 runs (161 to 162 atoms): 1,407 to 1,593 s each on 16 vCPUs (AMD EPYC, Intel Xeon).", "LAK single point with a core hole, and its absorption at that density, in VASP, 2 runs (161 to 162 atoms): 1,926 to 2,016 s each on 16 vCPUs (AMD EPYC).", "LAK ground state, with core levels and field gradients, in VASP, 2 runs (161 to 162 atoms): 934 to 956 s each on 16 vCPUs (AMD EPYC, Intel Xeon)."]}